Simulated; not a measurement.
{"formula": "Ca8Ga2Si", "space_group": "C2/m", "property": "relaxed structure and formation energy", "method": {"name": "r²SCAN", "program": "dft", "known_error": "On alloys and other crystals with few anions or none in our tests, it missed measured formation enthalpies by 0.05 eV per atom and volumes by 1.5% on average. Its competing phases and elements may have used any of our builds. Put on one zero, their energies agreed within 0.13 meV per atom in nine of ten, but about one magnetic run in fifty ended in another state."}, "notes": ["A learned potential took the relaxation's first steps, and DFT finished it. No distortion of lower symmetry was looked for, except any that an order of spins or orbitals brings, so the crystal may be unstable against one.", "The hull is built from a list of measured and predicted phases of these elements, in the same method. Most of those were relaxed by a learned potential and then loosely by DFT, which in a few left the potential's cell as it was.", "The states at the Fermi level are averaged over about 0.1 eV.", "A label such as Ca1 counts that element's sites, in the structure's order.", "The formation energy is relative to fcc Ca, α-Ga and diamond Si.", "Our list of phases has no other structure of this formula, so none was compared."], "caution": "Some of these results are doubtful; see the notes after them.", "values": {"formation_energy_eV_per_atom": -0.343, "energy_above_hull_meV_per_atom": 40, "cohesive_energy_eV_per_atom": 2.8, "band_gap_eV": 0.0, "states_at_fermi_level_per_eV_per_atom": 0.38, "unenhanced_sommerfeld_coefficient_mJ_per_K2_per_mol_of_atoms": 0.9, "density_g_per_cm3": 2.43, "volume_Å3_per_atom": 30.28, "magnetic_order": "ferromagnetic", "kind_of_order_is_decided_in_this_method": true, "net_moment_μB_per_formula_unit": 1.81, "dimensions_of_bonding": 3, "is_polar": false, "nearest_neighbours_Å": {"Ca–Ga": 3.03, "Ca–Si": 3.09}, "neighbours": {"Ca1": "1 Si at 3.09 Å, 2 Ga at 3.31 Å and 7 Ca at 3.51 to 3.93 Å", "Ca2": "3 Ga (1 at 3.13 and 2 at 3.29 Å), 1 Si at 3.17 Å and 6 Ca (1 at 3.54, 4 at 3.56 and 1 at 3.59 Å)", "Ca3": "3 Ga (1 at 3.03 and 2 at 3.36 Å) and 8 Ca at 3.51 to 3.74 Å", "Ca4": "1 Ga at 3.10 Å, 2 Si at 3.14 Å and 5 Ca (1 at 3.50, 2 at 3.52 and 2 at 3.56 Å)", "Ga": "9 Ca at 3.03 to 3.36 Å", "Si": "8 Ca (2 at 3.09, 4 at 3.14 and 2 at 3.17 Å) [cube]"}, "lowest_mixture_of_other_formulas": [{"formula": "Ca28Ga11", "space_group": "Imm2", "share_of_atoms": 0.645, "formation_energy_eV_per_atom": -0.362, "structure_is_from": "the Materials Project"}, {"formula": "Ca2Si", "space_group": "Pnma", "share_of_atoms": 0.273, "formation_energy_eV_per_atom": -0.544, "structure_is_from": "the Materials Project"}, {"formula": "Ca", "share_of_atoms": 0.083}], "energy_above_that_mixture_meV_per_atom": 40}, "structure": {"cell": {"a": 18.584, "b": 5.221, "c": 7.268, "beta": 109.15}, "sites": [["Ca", "4i", 0.0951, 0, 0.4373], ["Ca", "4i", 0.1645, 0, 0.9594], ["Ca", "4i", 0.2919, 0, 0.6886], ["Ca", "4i", 0.4714, 0, 0.2066], ["Ga", "4i", 0.3201, 0, 0.3002], ["Si", "2a", 0, 0, 0]], "relaxed_in": "r²SCAN", "before_relaxation": {"source": "a calculated one from the Alexandria database", "space_group": "C2/m", "cell": {"a": 18.466, "b": 5.255, "c": 7.325, "beta": 109.76}, "sites": [["Ca", "4i", 0.0958, 0, 0.4387], ["Ca", "4i", 0.164, 0, 0.9563], ["Ca", "4i", 0.2952, 0, 0.6944], ["Ca", "4i", 0.473, 0, 0.2101], ["Ga", "4i", 0.3201, 0, 0.303], ["Si", "2a", 0, 0, 0]]}}, "notes_on_the_results": {"notes": ["DFT often gives a metal weak moments that the real one lacks, so this one's may not be real."]}, "run_times": {"relaxation_and_ground_state": ["The learned potential PET-MAD, first guess at the structure, which DFT may not use (11 atoms): 14 s on 4 vCPUs (AMD EPYC).", "r²SCAN single point, 2 runs (11 atoms): 11 s (120 k-points, light settings) and 34 s (36 k-points, spin-polarised) on 4 vCPUs.", "r²SCAN single point, 10 runs (11 atoms): from 10 s (120 k-points, spin-polarised, light settings) to 28 s (315 k-points, spin-polarised) on 16 vCPUs (AMD EPYC), summing to 2.6 min.", "r²SCAN relaxation, 2 runs (11 atoms, 135 k-points, 5 steps): 13 s and 22 s (spin-polarised) on 16 vCPUs (AMD EPYC).", "r²SCAN single point with band energies, 3 runs (11 atoms, 315 k-points, spin-polarised): from 26 s (bands at 15 k-points) to 42 s (bands at 56 k-points) on 16 vCPUs (AMD EPYC), summing to 1.8 min.", "Together these used 84 vCPU-minutes."]}}